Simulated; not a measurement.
{"film": "amorphous In–Ga–Zn oxide (In:Ga:Zn = 4:1:1)", "defect": "an oxygen vacancy", "method": "Plane-wave PAW DFT in VASP 6.6.1, with the potentials In_d, Ga_d_GW, Zn, O and H, at 450 eV, in a periodic amorphous cell of about 72 metal atoms, made self-consistent at the one k-point (¼, ¼, ¼). Each run begins with a rough one in PBEsol, which in a charged cell gives a BRMIX warning, as it starts from neutral atoms. Every run is a single point at a structure that r²SCAN relaxed in our DFT code, in a cell that a learned potential had quenched. A defect's structure is a minimum from a search about one site. It needn't be the lowest there, nor its charge the stable one. The cell has one defect for about 100 O, and a uniform background cancels any charge. Its O are matched to the perfect film's by the least movement, which also names any vacant site, and a distance from the defect is from the nearest of that site and its H. r²SCAN and LAK are meta-GGAs, and HSE06 is a screened hybrid. A quadrupole coupling, as NMR sees it, is C_Q = eQV_zz/h, where V_zz is the largest principal value in size of the electric field gradient at the nucleus, with the atoms at rest and no spin. η is that tensor's asymmetry, from 0 to 1, and near 1 the sign of C_Q means little. Q is 2.85783 for ²H, −25.58 for ¹⁷O, 772 for ¹¹⁵In, 107 for ⁷¹Ga and 122 for ⁶⁷Zn, in mb (Pyykkö, Mol. Phys. 116, 1328, 2018), the last good to 8%. The cores are frozen, so their polarisation is left out. The atoms described are any H, any hydroxyl's O, the nearest metal to any H on metal and, where electrons are trapped, the nearby metal or pair of metals whose spheres gain most s electrons in r²SCAN. Beside an H, those must also match the metals that hold the electrons in our DFT code. If that leaves no O or no metal, the most changed one is added, which is that within 4 Å whose 1s level the defect moves most, up or down. In, Ga and Zn count as bonded to O within 2.65, 2.35 and 2.5 Å, and to H within 2.45, 2.2 and 2.25, and H to O within 1.3.", "film's_making": "The film is modelled by 7 cubic, periodic and stoichiometric cells of 174 atoms, with no surface and no hydrogen of their own. A learned potential cooled each from a melt, at 10 K/ps from 1,900 to 700 K, at no pressure. 1 more of this film's cells was dropped for beginning to crystallise. r²SCAN relaxed the cells to zero pressure, though a cube keeps a shear stress of about 1 GPa, and aged them: it put a vacancy (neutral, and +2) or a proton at each O, or a hydride beside each metal atom, relaxed, undid that and relaxed again, and kept any form that was over 0.04 eV lower with no O–O or metal–metal bond. A wider search can still find lower ones. A sputtered or ALD film isn't made so, and its structure may differ.", "known_errors": "Against PySCF's r²SCAN with all electrons in 11 small molecules, the gradients at In, Ga and Zn were on average 10 to 12% too small with the usual potentials, and 2 to 4% with semicore ones, which free the next s and p shells. With either they were about 4% too small at O, and 3% too large at H. In four cells of amorphous InGaZnO₄, semicore potentials raised In's by 10%, Ga's by 9% and Zn's by 4%. No value here is corrected for that. In five defects' cells with the usual potentials, a cutoff of 600 eV or four k-points moved an element's in r²SCAN by under 1% on average. No larger cell was tried, and no second code has repeated a film.", "lab_check": "Against seven measured couplings of Zn, Ga and O in crystalline oxides and hydroxides, r²SCAN's median miss was 20%, which misses our bar of 15%, LAK's 20% and HSE06's 18%. r²SCAN's were 20 to 26% too small at three Ga, 43% at the one Zn, and up to 17% too large at three O. With semicore potentials, which we tried afterwards, its median miss was 18%. We found none at In or H, or in a film.", "series": "Quadrupole couplings: oxygen vacancies in amorphous In–Ga–Zn oxide (In:Ga:Zn = 4:1:1)", "cell": {"name": "cell 6, site 86", "atoms_with_no_defect": "In48 Ga12 Zn12 O102", "side_Å": 13.17, "film's_density_g/cm³": 6.37}, "charge": "0", "metals_about_the_vacant_site_in_the_perfect_film": "In3Zn", "atoms_within_4_Å_of_the_defect_or_described_below,_by_their_numbers_in_this_cell,_xyz_in_Å": "the vacant site: 0.00 0.00 0.00; In 13: -0.58 1.23 -1.30; In 46: 0.12 1.69 1.45; Zn 62: -0.58 -2.28 -0.81; In 39: 2.34 -0.63 -0.98; O 161: 1.57 1.13 -2.07; O 162: 0.85 -1.86 -1.99; O 164: 2.85 0.36 0.75; O 114: 1.06 0.30 2.79; O 101: -2.43 -1.03 1.63; O 159: -1.01 0.05 -2.93; Ga 53: 2.28 -0.93 2.11; O 124: -2.82 1.23 -1.06; O 110: 2.30 -2.21 0.71; O 128: -2.46 -1.95 -1.19; O 73: 0.74 3.37 0.27; In 43: -3.29 0.92 1.10; O 144: -1.95 2.28 2.01; O 151: -0.57 -3.64 0.44; Zn 66: 0.41 -0.80 -3.75; In 26: 2.04 3.06 -1.31; Ga 56: -3.46 -1.89 0.36", "about_this_form": ["In r²SCAN this form's highest filled level lies 0.3 to 0.7 eV under the conduction edge. "], "nuclei": [{"nucleus": "¹⁷O of atom 73", "is": "the most changed O within 4 Å", "neighbours_(and_how_many_O_each_metal_has)": "Zn at 1.91 Å (4 O), In at 2.07 Å (5 O), In at 2.15 Å (4 O)", "from_the_defect_Å": 3.46, "in_the_perfect_film": "Zn at 2.00 Å (4 O), In at 2.14 Å (5 O), In at 2.15 Å (5 O), In at 2.36 Å (6 O)", "moved_from_there_Å": 0.63, "in_the_perfect_film_in_r²SCAN": {"C_Q_MHz": 2.87, "η": 0.66}, "C_Q_MHz": {"r²SCAN": 4.86, "LAK": 4.45, "HSE06": 5.14}, "η": {"r²SCAN": 0.33, "LAK": 0.31, "HSE06": 0.38}}, {"nucleus": "¹¹⁵In of atom 13", "is": "a metal with a share of the trapped electrons", "neighbours": "O at 2.06, 2.21, 2.25 and 2.29 Å; nearest metal In at 2.87 Å", "from_the_defect_Å": 1.88, "in_the_perfect_film": "O at 2.06, 2.14, 2.16, 2.20, 2.21 and 2.36 Å; nearest metal In at 3.11 Å", "moved_from_there_Å": 0.3, "s_electrons_gained_in_r²SCAN": 0.13, "in_the_perfect_film_in_r²SCAN": {"C_Q_MHz": 95, "η": 0.47}, "C_Q_MHz": {"r²SCAN": -283, "LAK": -298, "HSE06": -308}, "η": {"r²SCAN": 0.45, "LAK": 0.41, "HSE06": 0.43}}, {"nucleus": "¹¹⁵In of atom 46", "is": "a metal with a share of the trapped electrons", "neighbours": "O at 2.14, 2.15, 2.19 and 2.23 Å; nearest metal In at 2.87 Å", "from_the_defect_Å": 2.23, "in_the_perfect_film": "O at 2.10, 2.15, 2.16, 2.18 and 2.22 Å; nearest metal In at 3.18 Å", "moved_from_there_Å": 0.24, "s_electrons_gained_in_r²SCAN": 0.09, "in_the_perfect_film_in_r²SCAN": {"C_Q_MHz": 305, "η": 0.33}, "C_Q_MHz": {"r²SCAN": 226, "LAK": 232, "HSE06": 241}, "η": {"r²SCAN": 0.74, "LAK": 0.75, "HSE06": 0.73}}], "other_atoms_within_4_Å": {"columns": "the atom (and its neighbours), its distance from the defect in Å, C_Q in MHz in the perfect film in r²SCAN, the same here in r²SCAN, LAK and HSE06, and η here in r²SCAN", "rows": ["Zn 62 (3 O, was 4 O) 2.49 -18.7 53.9 54.6 54.1 0.28", "In 39 (6 O, was 7 O) 2.61 -233 -216 -216 -227 0.91", "O 161 (In4) 2.83 2.22 2.78 2.55 2.89 0.88", "O 162 (InGaZn2) 2.85 -3.13 4.01 3.92 4.07 0.50", "O 164 (In2Ga) 2.97 3.17 3.87 3.55 4.15 0.47", "O 114 (In2Ga) 3.00 4.44 5.24 4.93 5.37 0.23", "O 101 (In2Ga) 3.10 3.77 3.77 3.54 3.86 0.33", "O 159 (In2Zn) 3.10 5.47 5.34 4.91 5.60 0.50", "Ga 53 (5 O) 3.24 -17.7 -17.0 -17.2 -17.7 0.86", "O 124 (In4) 3.26 -1.71 2.23 2.14 2.45 0.72", "O 110 (In3Ga) 3.27 -2.33 -2.07 -2.00 2.20 0.94", "O 128 (InGaZn) 3.36 4.26 4.60 4.36 4.76 0.41", "In 43 (6 O) 3.59 259 250 248 262 0.83", "O 144 (In3Ga) 3.62 3.44 2.67 2.44 2.90 0.23", "O 151 (InZn2) 3.71 5.21 4.59 4.31 4.75 0.26", "Zn 66 (4 O) 3.85 -28.4 -30.7 -30.9 -32.4 0.66", "In 26 (5 O) 3.91 -164 170 169 178 0.16", "Ga 56 (4 O) 3.96 21.9 22.4 22.3 23.2 0.74"]}, "run_times": ["r²SCAN ground state, with core levels and field gradients, in VASP, 2 runs (173 to 174 atoms): 779 to 996 s each on 16 vCPUs (AMD EPYC).", "LAK ground state, with core levels and field gradients, in VASP (173 atoms): 883 s on 16 vCPUs (AMD EPYC).", "HSE06 ground state, with core levels and field gradients, in VASP (173 atoms): 2,934 s on 16 vCPUs (Intel Xeon)."]}